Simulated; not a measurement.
{"formula": "Na2FePdO4", "space_group": "P2/m", "property": "relaxed structure and formation energy", "method": {"name": "r²SCAN+U (U = 2.5 eV on Fe)", "program": "dft", "known_error": "On oxides and halides with a U in our tests, it missed measured formation enthalpies by 0.03 eV per atom and volumes by 1% on average. Its competing phases and elements may have used any of our builds. Put on one zero, their energies agreed within 0.13 meV per atom in nine of ten, but about one magnetic run in fifty ended in another state."}, "notes": ["A learned potential took the relaxation's first steps, and DFT finished it. No distortion of lower symmetry was looked for, except any that an order of spins or orbitals brings, so the crystal may be unstable against one.", "The hull is built from a list of measured and predicted phases of these elements, in the same method. Most of those were relaxed by a learned potential and then loosely by DFT, which in a few left the potential's cell as it was.", "The energies of the metals with a U, and of O₂, F₂ and Cl₂, each have a shift that is fitted to measured formation enthalpies.", "A label such as Na1 counts that element's sites, in the structure's order.", "The formation energy is relative to bcc Na, Fe's fitted energy, fcc Pd (ferromagnetic in r²SCAN, unlike the real metal; the moments lower that metal by about 10 meV per Pd atom) and O₂'s fitted energy.", "Our list of phases has no other structure of this formula, so none was compared.", "r²SCAN+U can choose the wrong magnetic order, or give one to a crystal that really has none."], "caution": "Some of these results are doubtful; see the notes after them.", "structure": {"cell": {"a": 5.283, "b": 3.141, "c": 5.536, "beta": 107.13}, "sites": [["Na", "1a", 0, 0, 0], ["Na", "1e", 0.5, 0.5, 0], ["Fe", "1f", 0, 0.5, 0.5], ["Pd", "1g", 0.5, 0, 0.5], ["O", "2m", 0.2349, 0, 0.7013], ["O", "2n", 0.2459, 0.5, 0.2883]], "relaxed_in": "r²SCAN+U (U = 2.5 eV on Fe)", "before_relaxation": {"source": "a calculated one from the Alexandria database", "space_group": "P2/m", "cell": {"a": 5.338, "b": 3.175, "c": 5.662, "beta": 107.28}, "sites": [["Na", "1a", 0, 0, 0], ["Na", "1e", 0.5, 0.5, 0], ["Fe", "1f", 0, 0.5, 0.5], ["Pd", "1g", 0.5, 0, 0.5], ["O", "2m", 0.2298, 0, 0.6993], ["O", "2n", 0.2461, 0.5, 0.2867]]}}, "values": {"formation_energy_eV_per_atom": -1.423, "energy_above_hull_meV_per_atom": 66, "band_gap_eV": 0.0, "states_at_fermi_level_per_eV_per_atom": 0.04, "unenhanced_sommerfeld_coefficient_mJ_per_K2_per_mol_of_atoms": 0.09, "density_g_per_cm3": 5.15, "volume_Å3_per_atom": 10.98, "magnetic_order": "antiferromagnetic", "kind_of_order_is_decided_in_this_method": false, "net_moment_μB_per_formula_unit": 0.0, "dimensions_of_bonding": 3, "is_polar": false, "nearest_neighbours_Å": {"Fe–O": 1.99, "Pd–O": 2.03, "Na–O": 2.34}, "neighbours": {"Na1": "6 O at 2.34 Å [NaO₆ octahedron, angles 80 to 100°]", "Na2": "6 O (2 at 2.37 and 4 at 2.41 Å) [NaO₆ octahedron, angles 81 to 99°]", "Fe": "6 O (2 at 1.99 and 4 at 2.11 Å) [FeO₆ octahedron, angles 84 to 96°]", "Pd": "6 O (2 at 2.03 and 4 at 2.17 Å) [PdO₆ octahedron, angles 83 to 97°]", "O1": "1 Pd at 2.03 Å, 2 Fe at 2.11 Å and 3 Na (1 at 2.34 and 2 at 2.41 Å)", "O2": "1 Fe at 1.99 Å, 2 Pd at 2.17 Å and 3 Na (2 at 2.34 and 1 at 2.37 Å)"}, "shortest_distances_of_other_pairs_Å": {"Na–Na": 3.07, "Fe–Pd": 3.07, "Fe–Fe": 3.14, "Pd–Pd": 3.14, "Na–Fe": 3.18, "Na–Pd": 3.18}, "lowest_mixture_of_other_formulas": [{"formula": "NaFeO2", "space_group": "R-3m", "share_of_atoms": 0.5, "formation_energy_eV_per_atom": -1.797, "structure_is_from": "the Materials Project"}, {"formula": "Na2PdO3", "space_group": "Fddd", "share_of_atoms": 0.3, "formation_energy_eV_per_atom": -1.326, "structure_is_by_analogy": true}, {"formula": "NaPd3O4", "space_group": "Pm-3n", "share_of_atoms": 0.2, "formation_energy_eV_per_atom": -0.965, "structure_is_from": "the Materials Project"}], "energy_above_that_mixture_meV_per_atom": 66}, "notes_on_the_results": {"notes": ["The states at the Fermi level are averaged over about 0.1 eV. Its bands overlap so little that this average may be what gives it most of them, so they and the Sommerfeld coefficient are only rough.", "Through its 6 O, Na1 shares edges with 6 Na, 4 Fe and 2 Pd, and corners with 6 Pd. Through its 6 O, Na2 shares edges with 6 Na, 2 Fe and 4 Pd, and corners with 6 Fe. Through its 6 O, Fe shares edges with 6 Na, 2 Fe and 4 Pd, and corners with 6 Na. Through its 6 O, Pd shares edges with 6 Na, 4 Fe and 2 Pd, and corners with 6 Na.", "The magnetic order is undecided, since the lowest states are too close to rank with confidence.", "Occupations of the d shells' natural orbitals, out of 1 for each spin, with U = 2.5 eV on Fe: Fe, majority 1.00 × 3, 0.99 × 2 and minority 0.26 × 2, 0.12, 0.11, 0.07.", "The electrons with a U may settle in several states, and this is the lowest that a search found in this cell.", "Any gap is under 0.05 eV, as the valence and conduction bands touch or nearly do.", "The crystal comes out as a metal with its U, which suits insulators: a U favours moments, and an order of charges or orbitals that would open a gap can be missed."]}, "run_times": {"relaxation_and_ground_state": ["The learned potential PET-OMat, first guess at the structure, which DFT may not use (8 atoms): 10 s on 4 vCPUs (Intel Xeon).", "r²SCAN+U single point, 13 runs: from 7 s (8 atoms, 210 k-points, light settings) to 17 s (8 atoms, 224 k-points, spin-polarised, light settings) on 4 vCPUs (Intel Xeon), summing to 2.7 min.", "r²SCAN+U single point, 13 runs (spin-polarised): from 4 s (16 atoms, 120 k-points, light settings) to 30 s (32 atoms, 60 k-points, light settings) on 16 vCPUs, summing to 2.9 min.", "r²SCAN+U search for the lowest filling of the orbitals, 3 runs (spin-polarised, light settings): from 13 s to 1.9 min (both of those: 8 atoms, 45 k-points) on 4 vCPUs (Intel Xeon), summing to 2.4 min.", "r²SCAN+U relaxation, 5 runs (spin-polarised): from 14 s (16 atoms, 120 k-points, 7 steps) to 21 s (8 atoms, 420 k-points, 6 steps) on 16 vCPUs (Intel Xeon), summing to 87 s.", "r²SCAN+U single point (8 atoms, 120 k-points, spin-polarised): 38 s on 4 vCPUs (Intel Xeon).", "r²SCAN+U single point with band energies, 3 runs (16 atoms, 520 k-points, spin-polarised): from 20 s (bands at 34 k-points) to 40 s (bands at 360 k-points) on 16 vCPUs (Intel Xeon), summing to 84 s.", "Together these used 1.9 vCPU-hours."]}}